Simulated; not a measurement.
{"material": "amorphous Si₂₅Sb₁₀As₇Se₅₈", "family": "infrared chalcogenide glasses", "design": {"base": "Se", "second": "Sb", "second_percent": 10, "third": "As", "third_percent": 7, "fourth": "Si", "fourth_percent": 25}, "nominal_atomic_percent": {"As": 7.0, "Sb": 10.0, "Se": 58.0, "Si": 25.0}, "method": "One cell of this glass, which learned potentials quenched from the melt and DFT then relaxed. One cell's values scatter about the glass's. The melts were cooled under a load, which was chosen to bring six trial glasses near their measured densities. So fast a quench leaves more disorder than a real glass has, and the composition may really crystallise or unmix. VASP then calculated the cells in r²SCAN+rVV10 at one k-point, without spin. A learned potential proposes how the ions follow a strain or a field, and directions in which it slides are pinned. That can leave one cell's modulus a fifth too high. The moduli are Voigt's averages, an upper bound. Neighbours are counted within 0.4 Å of the sum of their covalent radii but not across four-membered rings, and their means are over the atoms. The mean bond length averages each kind of bond's median. The formation energy is from the elements' crystals and molecules, with no correction. The electrons' responses are plain r²SCAN's. The spectrum is of independent electrons on a finer mesh, with the empty bands raised by HSE06's shift. Tauc's line is fitted where α is 100,000 to 400,000 per cm. The index is at 1550 nm, from that spectrum alone. The index leaves out the defects' absorption, below the Tauc gap or under 0.25 eV in r²SCAN. A nearly gapless cell's index can be a fifth from the others'.", "check_against_measurements": {"summary": "Against measurements on chalcogenide films and glasses, this method's mean error, and its root-mean-square error in a change, were: density 3% low and 4% (32 cases, and 1 with no value); Young's modulus 14% low and 20% (32 cases); index 7% high and 11% (18 cases); dielectric constant κ 4% high and 24% (8 cases, and 2 with no value); Tauc gap 22% low and 29% (27 cases). Over amorphous materials of all sorts, they were 1% high and 2% for 50 bond lengths, and 1% high and 13% for 53 coordination numbers. Between like materials the Tauc gap did no better than predicting no change. There were too few cases to judge dielectric constant κ. No formation energy or thermal conductivity was compared.", "properties": {"density": {"bar": "met", "least_change_taken_as_resolved": "10%"}, "Young's modulus": {"bar": "missed, with an error in a change of 20%, against a bar of 13% and 44% for predicting no change", "least_change_taken_as_resolved": "22%"}, "refractive index": {"bar": "missed, with an error in a change of 11%, against a bar of 3.5% and 22% for predicting no change", "least_change_taken_as_resolved": "13%"}, "mean bond length": {"bar": "missed, with an error in a change of 2.7% among films, against a bar of 2% and 22% for predicting no change", "least_change_taken_as_resolved": "4%"}, "mean coordination number": {"bar": "missed, with an error in a change of 13% (15% among films), against a bar of 10% and 69% for predicting no change", "least_change_taken_as_resolved": "17%"}}, "failed": {"Tauc gap, between like materials": "an error in a change of 29%, against a bar of 9% and 24% for predicting no change"}}, "atoms_in_the_cell": {"As": 7, "Sb": 11, "Se": 59, "Si": 25}, "density_g_per_cm3": 3.818, "youngs_modulus_gpa": 15.858, "mean_coordination": 2.686, "mean_bond_length_angstrom": 2.384, "formation_energy_ev_per_atom": -0.272, "bulk_modulus_gpa": 12.052, "shear_modulus_gpa": 6.191, "failures": [], "structure_from_the_learned_potential": {"cubic_cell_side_angstrom": 14.635, "positions_angstrom": {"As": [[13.672, 12.583, 7.327], [2.54, 13.997, 5.192], [3.252, 2.969, 4.676], [10.178, 5.536, 13.865], [10.849, 12.972, 12.431], [9.518, 12.596, 14.468], [10.71, 4.233, 11.776]], "Sb": [[5.061, 3.532, 11.152], [14.574, 13.283, 14.486], [10.247, 9.476, 12.866], [12.434, 7.395, 2.712], [3.994, 6.923, 6.698], [8.701, 7.081, 12.178], [0.908, 7.954, 14.377], [7.592, 10.56, 8.216], [5.752, 8.617, 2.624], [12.834, 7.386, 9.216], [5.287, 4.589, 3.892]], "Se": [[3.086, 10.234, 4.021], [0.841, 12.305, 10.824], [11.183, 3.552, 7.435], [9.396, 1.677, 13.207], [12.605, 8.284, 12.239], [2.538, 3.641, 10.535], [0.027, 9.422, 9.276], [2.667, 11.188, 7.572], [9.612, 0.626, 2.163], [8.401, 3.091, 9.508], [13.652, 6.16, 0.606], [8.769, 0.479, 7.204], [6.363, 0.096, 0.124], [3.475, 0.841, 1.834], [9.964, 11.25, 10.988], [5.503, 11.671, 9.322], [3.487, 7.859, 9.039], [5.049, 5.403, 12.963], [11.305, 0.787, 10.024], [11.792, 12.304, 2.961], [4.082, 9.294, 12.032], [5.74, 5.144, 9.171], [10.84, 8.982, 1.483], [6.858, 3.79, 5.825], [7.838, 7.304, 3.413], [3.24, 4.042, 6.909], [0.84, 12.573, 2.242], [11.041, 9.191, 8.787], [5.24, 1.418, 8.354], [12.702, 7.042, 6.488], [7.196, 8.659, 9.935], [12.543, 3.915, 4.111], [6.548, 11.097, 2.742], [6.356, 8.179, 0.154], [10.152, 6.051, 10.235], [3.296, 0.371, 12.274], [8.958, 6.668, 6.827], [6.306, 9.369, 6.193], [7.556, 14.233, 10.653], [6.106, 0.063, 4.003], [6.42, 3.325, 1.917], [2.018, 3.371, 14.269], [1.424, 6.562, 12.253], [1.578, 4.55, 3.901], [2.021, 0.141, 8.671], [6.816, 11.263, 12.855], [13.121, 4.593, 12.012], [13.256, 11.058, 14.245], [0.156, 1.414, 2.593], [14.561, 1.995, 6.351], [11.598, 0.359, 5.276], [10.005, 9.674, 5.328], [14.617, 1.333, 11.689], [2.833, 6.668, 0.897], [3.561, 10.991, 0.475], [1.576, 7.752, 6.074], [14.144, 9.321, 2.809], [14.341, 11.117, 5.553], [12.627, 0.28, 0.188]], "Si": [[4.339, 11.624, 2.58], [1.964, 11.676, 5.371], [4.065, 13.849, 3.345], [12.268, 2.447, 5.822], [13.788, 14.354, 5.685], [2.873, 5.417, 13.614], [1.769, 8.927, 8.008], [5.731, 1.168, 2.032], [1.543, 14.487, 10.909], [5.417, 3.575, 7.554], [9.633, 0.147, 11.516], [12.303, 6.27, 13.288], [10.034, 1.875, 8.496], [12.524, 10.541, 1.697], [8.179, 8.279, 5.435], [5.242, 9.969, 13.898], [1.085, 12.71, 8.586], [1.99, 2.28, 12.27], [10.75, 8.104, 6.829], [14.622, 2.993, 4.161], [5.908, 10.225, 11.027], [8.649, 0.145, 0.133], [11.037, 13.679, 1.274], [7.424, 1.108, 8.951], [0.582, 14.178, 3.829]]}}, "structure_relaxed_by_dft": {"cubic_cell_side_angstrom": 14.647, "positions_angstrom": {"As": [[13.674, 12.701, 7.302], [2.479, 14.017, 5.123], [3.182, 3.037, 4.624], [10.396, 5.487, 13.773], [10.979, 13.004, 12.528], [9.551, 12.657, 14.489], [10.842, 4.226, 11.646]], "Sb": [[5.045, 3.358, 11.213], [14.452, 13.241, 14.487], [10.546, 9.414, 13.005], [12.107, 7.448, 3.393], [4.101, 7.369, 5.924], [8.894, 7.133, 12.234], [0.892, 7.893, 14.149], [7.737, 10.834, 8.356], [5.67, 8.629, 2.674], [13.051, 7.339, 9.117], [5.138, 4.833, 4.18]], "Se": [[2.881, 10.27, 3.913], [0.825, 12.204, 10.731], [11.145, 3.581, 7.447], [9.462, 1.729, 13.205], [12.778, 8.223, 12.06], [2.521, 3.44, 10.579], [0.348, 9.156, 9.377], [2.658, 11.208, 7.501], [9.567, 0.655, 2.194], [8.39, 3.044, 9.585], [13.748, 6.295, 0.505], [8.826, 0.453, 7.275], [6.4, 0.089, 0.076], [3.455, 0.726, 1.626], [10.084, 11.228, 11.166], [5.508, 11.751, 9.414], [3.808, 7.786, 8.531], [5.126, 5.301, 12.948], [11.398, 0.815, 10.048], [11.735, 12.296, 3.05], [4.194, 9.193, 12.014], [5.599, 4.923, 9.219], [10.665, 8.954, 1.597], [6.699, 3.681, 5.887], [7.773, 7.458, 3.642], [3.04, 3.471, 7.003], [0.768, 12.632, 2.207], [11.34, 9.263, 8.854], [5.289, 1.185, 8.465], [12.681, 7.29, 6.235], [7.38, 8.812, 9.982], [12.452, 3.998, 4.096], [6.42, 11.125, 2.832], [6.458, 8.233, 0.233], [10.161, 6.092, 10.189], [3.238, 0.193, 12.333], [8.96, 6.973, 6.939], [6.365, 9.734, 6.382], [7.724, 14.127, 10.718], [5.994, 0.057, 3.925], [6.307, 3.343, 1.982], [2.073, 3.325, 14.28], [1.613, 6.458, 12.066], [1.482, 4.695, 4.013], [1.941, 0.162, 8.702], [6.815, 11.296, 12.935], [13.234, 4.536, 11.823], [13.179, 10.985, 14.386], [0.238, 1.535, 2.59], [14.478, 1.995, 6.304], [11.522, 0.332, 5.239], [9.962, 10.033, 5.53], [14.594, 1.19, 11.8], [2.85, 6.659, 0.789], [3.539, 10.937, 0.435], [1.435, 7.699, 5.91], [13.977, 9.234, 2.958], [14.262, 11.181, 5.498], [12.602, 0.293, 0.329]], "Si": [[4.222, 11.621, 2.554], [1.869, 11.71, 5.345], [3.971, 13.871, 3.246], [12.186, 2.464, 5.783], [13.718, 14.412, 5.623], [2.942, 5.38, 13.56], [1.903, 8.717, 7.845], [5.69, 1.23, 1.95], [1.499, 14.387, 10.922], [5.238, 3.357, 7.596], [9.757, 0.162, 11.556], [12.57, 6.22, 13.224], [10.062, 1.893, 8.549], [12.381, 10.41, 1.828], [8.16, 8.607, 5.575], [5.268, 9.93, 13.913], [1.107, 12.706, 8.507], [1.969, 2.142, 12.354], [10.805, 8.36, 6.85], [14.557, 3.112, 4.161], [5.974, 10.267, 11.065], [8.668, 0.204, 0.121], [11.008, 13.687, 1.39], [7.475, 1.025, 9.042], [0.529, 14.257, 3.772]]}}, "run_times": ["melt and quench on a learned NEP in LAMMPS, and an anneal on PET-MAD-S 1.6, 6 runs (96 to 102 atoms): 1,076 to 1,163 s each on 4 vCPUs (AMD EPYC).", "r²SCAN+rVV10 relaxation in VASP, 6 runs (96 to 102 atoms): 604 to 1,930 s each on 16 vCPUs (AMD EPYC, Intel Xeon).", "r²SCAN response to a field in VASP, 3 runs (96 to 102 atoms): 888 to 1,573 s each on 16 vCPUs (Intel Xeon).", "r²SCAN+rVV10 force constants in VASP, 3 runs (96 to 102 atoms): 414 to 614 s each on 16 vCPUs (AMD EPYC, Intel Xeon).", "r²SCAN+rVV10 elastic constants in VASP, 5 runs (96 to 102 atoms): 804 to 1,635 s each on 16 vCPUs (AMD EPYC, Intel Xeon).", "HSE06 levels in VASP, 4 runs (96 to 102 atoms): 127 to 1,504 s each on 16 vCPUs (AMD EPYC, Intel Xeon).", "r²SCAN optical spectrum in VASP, 4 runs (96 to 102 atoms): 371 to 811 s each on 16 vCPUs (AMD EPYC, Intel Xeon).", "r²SCAN response to a field in VASP, with no result: 125 s on 16 vCPUs (Intel Xeon).", "r²SCAN+rVV10 elastic constants in VASP, with no result: 844 s on 16 vCPUs (Intel Xeon)."]}